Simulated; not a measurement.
{"formula": "Y5Te7", "space_group": "C2/m", "property": "Bader charges", "method": {"name": "r²SCAN+rVV10, with Bader's analysis of the density", "program": "our DFT code", "known_error": "In our tests on over 100 crystals, our DFT code's and VASP's mean charges of an element differed by 0.01 e in the median, and by about 0.3 e at most, in perchlorates, where our DFT code's match a calculation with all the electrons."}, "notes": ["Sites are numbered by element in the order of the structure's list, and are given only where an element's atoms differ by 0.05 e or more.", "A Bader charge is not an oxidation state: in a salt it's usually smaller, and in an alloy it also counts how the atoms share the space.", "Our own script averages the atoms' charges, and gives any maximum of the density on a bond between two like atoms of a non-metal or metalloid to those atoms.", "Electrons between the atoms, as in an electride, count as an atom's unless the density has a maximum there.", "The values leave out spin–orbit coupling."], "values": {"mean_charges_e": {"Y": 1.82, "Te": -1.3}, "charges_of_unlike_sites_e": {"Te1": -1.32, "Te2": -1.25, "Te3": -1.33, "Te4": -1.3}, "mean_basin_volumes_Å3": {"Y": 16.8, "Te": 42.6}}, "structure": {"cell": {"a": 14.249, "b": 4.223, "c": 13.111, "beta": 104.31}, "sites": [["Y", "2a", 0, 0, 0], ["Y", "4i", 0.1146, 0, 0.4235], ["Y", "4i", 0.2992, 0, 0.1865], ["Te", "2d", 0, 0.5, 0.5], ["Te", "4i", 0.0378, 0, 0.7839], ["Te", "4i", 0.2573, 0, 0.6488], ["Te", "4i", 0.34, 0, 0.9509]], "relaxed_in": "r²SCAN+rVV10", "starting_structure": "a calculated one, made by putting other elements into a structure from the Materials Project or the Crystallography Open Database and relaxing it with the learned potential PET-OMat"}, "ground_state": {"method": "r²SCAN+rVV10", "program": "our DFT code", "energy_above_hull_meV_per_atom": 34, "magnetic_order": "none"}, "run_times": {"this_property": ["Our DFT code, r²SCAN+rVV10 single point with Bader charges (12 atoms, 240 k-points): 17 s on 16 vCPUs (AMD EPYC)."]}}